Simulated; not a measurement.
{"formula": "La3Y3Si4", "space_group": "Amm2", "property": "Bader charges", "method": {"name": "r²SCAN, with Bader's analysis of the density", "program": "our DFT code", "known_error": "In our tests on over 100 crystals, our DFT code's and VASP's mean charges of an element differed by 0.01 e in the median, and by about 0.3 e at most, in perchlorates, where our DFT code's match a calculation with all the electrons."}, "notes": ["Sites are numbered by element in the order of the structure's list, and are given only where an element's atoms differ by 0.05 e or more.", "A Bader charge is not an oxidation state: in a salt it's usually smaller, and in an alloy it also counts how the atoms share the space.", "Our own script averages the atoms' charges, and gives any maximum of the density on a bond between two like atoms of a non-metal or metalloid to those atoms.", "Electrons between the atoms, as in an electride, count as an atom's unless the density has a maximum there."], "caution": "The crystal's structure or ground state is in some doubt; see the notes after the results.", "structure": {"cell": {"a": 4.258, "b": 10.642, "c": 11.318}, "sites": [["La", "2a", 0, 0, 0], ["La", "4e", 0.5, 0.2288, 0.0813], ["Y", "2a", 0, 0, 0.6517], ["Y", "4d", 0, 0.1756, 0.3401], ["Si", "2b", 0.5, 0, 0.2433], ["Si", "2b", 0.5, 0, 0.4581], ["Si", "4e", 0.5, 0.1136, 0.818]], "relaxed_in": "r²SCAN", "starting_structure": "a calculated one from the Alexandria database"}, "values": {"mean_charges_e": {"La": 0.76, "Y": 1.46, "Si": -1.66}, "charges_of_unlike_sites_e": {"La1": 0.85, "La2": 0.71, "Si1": -1.64, "Si2": -1.76, "Si3": -1.63}, "mean_basin_volumes_Å3": {"La": 27.6, "Y": 18.6, "Si": 29.5}}, "ground_state": {"method": "r²SCAN", "program": "our DFT code", "energy_above_hull_meV_per_atom": 94, "magnetic_order": "ferromagnetic", "kind_of_order_is_decided_in_this_method": false}, "notes_on_the_results": {"notes": ["The remaining notes are on the crystal's structure and ground state.", "The magnetic order is undecided, since the lowest states are too close to rank with confidence. DFT often gives a metal weak moments that the real one lacks, so this one's may not be real."]}, "run_times": {"this_property": ["Our DFT code, r²SCAN single point with Bader charges, 2 runs (10 atoms, 350 k-points, spin-polarised): 44 to 62 s each on 16 vCPUs (AMD EPYC)."]}}